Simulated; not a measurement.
{"fragment": "N", "formula": "N", "face": "IrAl(110)", "about": "Part of a network of reactions for the thermal atomic layer deposition of IrAl on itself. The slab was cut from the crystal at rev-vdW-DF2's lattice (a = 3.006 Å), and is 6.5 Å thick, with its lowest 50% of atoms held and Al and Ir outermost. In rev-vdW-DF2 it had the lowest surface energy, by only 1 to 3%, of 8 endings of 5 low-index faces that aren't polar, each in its smallest cell, at chemical potentials midway between those of the film's equilibria with its two neighbouring solids. In rev-vdW-DF2's tests of this slab with Cl, CO and an adatom, a finer k-mesh than the energies' moved an energy of adsorption by up to 0.04 eV (2.2%), a wider cell (where the site was the same) by 0.02 eV (1.0%), and more held layers by 0.08 eV (4.1%), where the percentages are of those energies' mean size.", "method": "Plane-wave PAW DFT. rev-vdW-DF2 made the structures and vibrations, from starts that learned potentials proposed, and r²SCAN+rVV10, optB88-vdW and RPBE are single points on those structures. optB88-vdW is close kin to rev-vdW-DF2, so their agreement shows little, and RPBE has no dispersion, so it binds large fragments too weakly. A star marks what is adsorbed. Each fragment is alone in its cell on a clean face, where a film that grows is crowded and rough. Energies are electronic, with no zero-point energy unless they say so. The slab is Al32Ir32, with its lowest 32 atoms held, in a cell of 1.02 nm² by 20 Å, with a dipole correction. Its k-mesh is 2×2 shifted for structures and 3×3 for energies, which are extrapolated from a Gaussian smearing of 0.2 eV. Each energy had a search for lower electronic states. rev-vdW-DF2's also tested for a magnet, and the other methods have spin only where it found one. Free molecules and solids were relaxed in rev-vdW-DF2 too, in cells and meshes of their own, and each method has one cutoff for them and the slab. Atoms count as bonded within 1.22 times the sum of their covalent radii plus 0.1 Å, and hollows of different stacking aren't told apart. Wavenumbers are with the slab held still, so by the reduced mass the stretch of a bond to one of its atoms is too low, by up to about half where that atom is much the lighter.", "search": "The learned potential PET-MAD relaxed 32 starts, which were made by docking it at random sites. Another learned potential relaxed 48 more starts. DFT relaxed 2 of the proposed structures.", "known_errors": ["Against 9 binding energies of H, O and small molecules on Ru, Rh and Ir, derived from measurements, the mean absolute error was 0.33 eV (29% of the mean size) in rev-vdW-DF2, 0.49 (43%) in r²SCAN+rVV10, 0.33 (29%) in optB88-vdW and 0.29 (25%) in RPBE. In rev-vdW-DF2, all of them were too strong. RPBE's error is mostly that of NH₃ and two alkanes, which it binds too weakly or not at all. In rev-vdW-DF2, 7 differences between them of over 0.2 eV (0.61 on average) were 25% off, and 100% had the right sign. So rev-vdW-DF2 missed our pass mark (0.2 eV and 25%, with differences under 50% off and 85% right in sign). Trends between faces are barely tested. No measured case had a halogen, a precursor or a large ligand, or was on Mo or a compound.", "A random 75 early fragments were searched again, about three times as hard and from another seed. In rev-vdW-DF2 that found a state over 0.1 eV lower (3% of a mean formation energy) in 6 of them, by at most 0.8 eV. The larger ones among them had had about 50 to 65 starts on PET-MAD, where later ones have 112."], "formation_energy_eV": {"reaction": "NH3(g) → N* + 1.5 H2(g)", "rev-vdW-DF2": 0.91, "r²SCAN+rVV10": 0.96, "optB88-vdW": 0.79, "RPBE": 1.41, "range": "0.62 eV, 61% of their mean size (0.17 eV without RPBE)", "signs": "agree"}, "in_rev-vdW-DF2": {"bonded": "N to 2 Al and 2 Ir", "bonds_to_the_slab_Å": {"N1–Al(s)": [1.85, 1.85], "N1–Ir(s)": [2.23, 2.23]}, "bader_charge_e": -1.67, "work_function_eV": {"clean": 5.22, "with_it": 5.13}, "d_band_centre_of_the_bonded_atoms_when_clean_eV": -1.69, "largest_move_of_a_slab_atom_Å": 0.34, "wavenumbers_cm-1": "283 291 708", "poses_and_their_eV_above_it_on_the_structures_mesh": [["N to 2 Al and 2 Ir", 0.0], ["N to 1 Al and 2 Ir", 0.33]], "structure_Å": "N1 0.00 0.00 0.59; Al(s) -1.04 -1.47 0.16; Al(s) 1.04 1.47 0.16; Ir(s) -1.68 1.19 -0.27; Ir(s) 1.68 -1.19 -0.27"}, "run_times": ["a search for a fragment's poses with the learned potential PET-MAD (65 atoms): 30 s on 16 vCPUs (AMD EPYC).", "relaxations with a learned potential, and not DFT (65 atoms): 4 s on one shared H100.", "rev-vdW-DF2 relaxation of a slab, 3 runs (64 to 65 atoms): 18 to 34 s each on 16 vCPUs (AMD EPYC).", "rev-vdW-DF2 single point on a slab, with a search for lower electronic states, 3 runs (64 to 65 atoms): 11 to 296 s each on 16 vCPUs (AMD EPYC, Intel Xeon).", "r²SCAN+rVV10 single point on a slab, with a search for lower electronic states, 2 runs (64 to 65 atoms): 68 to 71 s each on 16 vCPUs (AMD EPYC).", "optB88-vdW single point on a slab, with a search for lower electronic states, 2 runs (64 to 65 atoms): 19 to 42 s each on 16 vCPUs (AMD EPYC, Intel Xeon).", "RPBE single point on a slab, with a search for lower electronic states, 2 runs (64 to 65 atoms): 17 to 21 s each on 16 vCPUs (AMD EPYC).", "rev-vdW-DF2 force constants of an adsorbate by finite differences in the DFT code (65 atoms): 540 s on 16 vCPUs (Intel Xeon)."]}